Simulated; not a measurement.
{"formula": "Nb2C", "space_group": "Pnma", "property": "vacancy", "of": {"defect": "Nb vacancy", "site": ["Nb", "4c", 0.2033, 0.25, 0.7348], "charge": 0}, "method": {"name": "r²SCAN supercell, relaxed in a fixed cell", "program": "dft", "known_error": "In 25 pure metals the vacancy's energy was 0.3 eV from the measured one on average and up to 1.1 eV off; no alloy or metallic compound was checked, and of magnetic compounds only two oxides, whose O vacancies were 0.3 and 0.9 eV too high."}, "notes": ["It is in a supercell of 72 atoms that repeats every 10.0 Å.", "In the compound the chemical potential of Nb is at most its element's, and wherever it is lower, the vacancy costs less by as much.", "An element's sites are numbered in the order in which the structure lists them."], "values": {"formation_energy_with_its_atom_put_in_its_element_eV": 4.98, "the_same_with_no_atom_moved_eV": 5.26, "element_as": "bcc Nb (space group Im-3m)", "change_of_net_moment_muB": 0.0}, "structure": {"cell": {"a": 10.973, "b": 3.093, "c": 4.976}, "sites": [["Nb", "4c", 0.0461, 0.25, 0.246], ["Nb", "4c", 0.2033, 0.25, 0.7348], ["C", "4c", 0.3756, 0.25, 0.4902]], "relaxed_in": "r²SCAN", "starting_structure": "a calculated one from the Materials Project"}, "ground_state": {"method": "r²SCAN", "program": "dft", "energy_above_hull_meV_per_atom": 0, "magnetic_order": "none"}, "notes_on_the_results": {"notes": ["Of the sites that DFT relaxed, the cheapest is Nb2.", "Relaxing moves the nearest atoms: 3 C by 0.01 Å outwards on average.", "A learned potential (PET-OMat) gave DFT its first guesses, and found no other low minimum by pushing the atoms around this vacancy. Also relaxed: Nb1, 0.48 eV higher (its largest move is C's 0.09 Å)."]}, "run_times": {"this_property": ["The learned potential PET-OMat, relaxations of a supercell with a vacancy (71 atoms, 2 defect positions): 27 s on 16 vCPUs (AMD EPYC).", "r²SCAN relaxation in a fixed cell, 3 runs (3×3×3 k-mesh): from 4.7 min (72 atoms, 4 steps) to 8.2 min (71 atoms, 6 steps) on 16 vCPUs (AMD EPYC), summing to 18 min.", "r²SCAN single point, 8 runs: from 11 s (12 atoms, 864 k-points) to 8.4 min (71 atoms, 3×3×3 k-mesh, spin-polarised) on 16 vCPUs, summing to 30 min.", "r²SCAN single point (12 atoms, 162 k-points): 10 s on 4 vCPUs (Intel Xeon).", "Together these used 13 vCPU-hours.", "Its runs, timed or not, include those on the perfect crystal, but not any shared ones behind its element's energy."]}}